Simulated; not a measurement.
{"step": "SiF2I* → SiFI* + F*", "face": "IrSi(011)", "about": "Part of a network of reactions for the thermal atomic layer deposition of IrSi on itself. The slab was cut from the crystal at rev-vdW-DF2's lattice (a = 5.556, b = 3.295, c = 6.265 Å), and is 7.4 Å thick, with its lowest 50% of atoms held and Si outermost. In rev-vdW-DF2 it had the lowest surface energy, by only 1 to 3%, of 38 endings of 9 low-index faces that aren't polar, each in its smallest cell, at chemical potentials midway between those of the film's equilibria with its two neighbouring solids. In rev-vdW-DF2's tests of this slab with Cl, CO and an adatom, a finer k-mesh than the energies' moved an energy of adsorption by up to 0.03 eV (1.6%), and more held layers by 0.07 eV (4.1%), where the percentages are of those energies' mean size.", "method": "Plane-wave PAW DFT in our DFT code. rev-vdW-DF2 made the structures and vibrations, from starts that learned potentials proposed, and r²SCAN+rVV10, optB88-vdW and RPBE are single points on those structures. optB88-vdW is close kin to rev-vdW-DF2, so their agreement shows little, and RPBE has no dispersion, so it binds large fragments too weakly. A star marks what is adsorbed. Each fragment is alone in its cell on a clean face, where a film that grows is crowded and rough. Energies are electronic, with no zero-point energy unless they say so. The slab is Ir48Si48, with its lowest 48 atoms held, in a cell of 1.57 nm² by 22.5 Å, with a dipole correction. Its k-mesh is 2×2 shifted for structures and 2×2 shifted for energies, which are extrapolated from a Gaussian smearing of 0.2 eV. Each energy had a search for lower electronic states. rev-vdW-DF2's also tested for a magnet, and the other methods have spin only where it found one. Wavenumbers are with the slab held still, so by the reduced mass the stretch of a bond to one of its atoms is too low, by up to about half where that atom is much the lighter. Reactants and products are each at their lowest found, and apart, from runs that aren't among those timed here. Atoms count as bonded within 1.22 times the sum of their covalent radii plus 0.1 Å, and hollows of different stacking aren't told apart.", "search": "The learned potential PET-MAD began 18 scans and 40 guesses with the bonds half made, and refined the lowest, which it also tried at 24 other places. Another learned potential climbed from 32 copies of the lowest tops. DFT tried 4 of the lowest paths, and a lower one may exist. Moves between sites and conformers are taken to be faster than the step. One calculator jumped between all these structures, which is the likely cause of any warning on its trajectory's energy.", "known_errors": ["Against 15 barriers of small molecules on Ru, Rh, Ir and NiAl, derived from measurements (three are those of functionals that match molecular beams, one of them RPBE), the mean absolute error was 0.41 eV (46% of the mean size) in rev-vdW-DF2, 0.50 (55%) in r²SCAN+rVV10, 0.35 (39%) in optB88-vdW and 0.16 (18%) in RPBE. On average rev-vdW-DF2 put the 7 from the gas 0.56 eV (77%) too low, the 5 splittings on the surface 0.29 eV (31%) too low and the 3 recombinations 0.28 eV (22%) too high. In rev-vdW-DF2, 29 differences between them of over 0.2 eV (0.87 on average) were 58% off, and 86% had the right sign. So rev-vdW-DF2 missed our pass mark (0.2 eV and 25%, with differences under 50% off and 85% right in sign). RPBE met it. Trends between faces are barely tested. No measured case had a halogen, a precursor or a large ligand, or was on Mo or a silicide.", "A random 162 steps were searched again on PET-MAD alone, about three times as hard and from another seed. In rev-vdW-DF2 its top was over 0.1 eV lower (about 14% of a typical barrier) in 24, and that much higher in 11. Only 10 of the lower ones were converged saddles that lead to the products, and those were at most 0.5 eV lower.", "As a test of the program alone, VASP made r²SCAN+rVV10 single points on the same structures for 1099 steps of smaller fragments without spin. Its barriers differed from our DFT code's by a mean 0.004 eV (0.6% of their mean size), and by at most 0.03."], "outcome": "The top is a saddle that was converged on DFT's forces, with a negative curvature along its mode. DFT relaxations from its two sides gave the structures before and after it. Those could stop at 0.05 eV/Å, so either may be a shelf and no true minimum.", "top_above_the_reactants_eV": {"rev-vdW-DF2": 0.42, "r²SCAN+rVV10": 0.44, "optB88-vdW": 0.49, "RPBE": 0.51, "range": "0.09 eV, 19% of their mean size (0.07 eV without RPBE)"}, "reaction_energy_eV": {"rev-vdW-DF2": -0.52, "r²SCAN+rVV10": -0.57, "optB88-vdW": -0.46, "RPBE": -0.57, "range": "0.11 eV, 21% of their mean size (0.11 eV without RPBE)", "signs": "agree"}, "rates": {"about": "By transition-state theory, at kT/h over the highest in free energy of the top and the two sides, with no tunnelling, diffusion or count of equivalent paths. Where two fragments meet, a constant is per site, and is to be multiplied by both coverages. The adsorbate's atoms vibrate harmonically on a rigid slab, with imaginary modes and those under 50 cm⁻¹ raised to that, which understates the entropy of what is loosely bound.", "°C": [200, 300, 400], "forward": {"rev-vdW-DF2_zero_point_change_to_the_top_eV": -0.03, "rev-vdW-DF2_prefactor_over_the_top_at_300_°C_per_s": "2.6e+12", "log10_rate_constant_per_s": {"rev-vdW-DF2": [8.2, 9.0, 9.5], "r²SCAN+rVV10": [8.0, 8.8, 9.4], "optB88-vdW": [7.4, 8.3, 8.9], "RPBE": [7.3, 8.2, 8.8], "range": [0.9, 0.8, 0.7], "range_without_RPBE": [0.8, 0.7, 0.6]}}, "backward": {"rev-vdW-DF2_zero_point_change_to_the_top_eV": -0.02, "rev-vdW-DF2_prefactor_over_the_top_at_300_°C_per_s": "4.2e+12", "log10_rate_constant_per_s": {"rev-vdW-DF2": [2.8, 4.5, 5.8], "r²SCAN+rVV10": [2.1, 3.9, 5.2], "optB88-vdW": [2.6, 4.4, 5.6], "RPBE": [1.3, 3.3, 4.7], "range": [1.5, 1.2, 1.1], "range_without_RPBE": [0.7, 0.6, 0.6]}}}, "in_rev-vdW-DF2": {"apart": {"SiF2I*": "Si to 1 Ir; I to 1 Si", "F*": "F to 1 Si", "SiFI*": "Si to 2 Ir; I to 1 Si"}, "along_the_path": {"before": {"eV_against_the_top_on_the_structures_mesh": -0.4, "parting_F1–Si2_Å": 1.61, "bonded": "Si to 1 Ir; I to 1 Si"}, "top": {"eV_against_the_top_on_the_structures_mesh": 0.0, "parting_F1–Si2_Å": 1.99, "bonded": "F to 1 Si; Si to 2 Ir and 1 Si; I to 1 Si"}, "after": {"eV_against_the_top_on_the_structures_mesh": -1.01, "parting_F1–Si2_Å": 3.58, "bonded": "F to 1 Si; Si to 2 Ir; I to 1 Si"}}, "at_the_top": {"bonds_to_the_slab_Å": {"F1–Si(s)": [1.84], "Si2–Ir(s)": [2.26, 2.95], "Si2–Si(s)": [2.91], "I4–Si(s)": [2.98]}, "own_bonds_Å": {"F1–Si2": 1.99, "Si2–F3": 1.6, "Si2–I4": 2.54}, "bader_charge_e": -0.01, "bader_charges_e": {"F1": -0.88, "Si2": 2.1, "F3": -0.86, "I4": -0.37}, "work_function_eV": {"clean": 4.95, "with_it": 4.88}, "d_band_centre_of_the_bonded_atoms_when_clean_eV": -2.11, "largest_move_of_a_slab_atom_Å": 0.11, "wavenumbers_cm-1": "175i 28 43 79 103 165 194 212 278 381 433 863", "structure_Å": "F1 0.00 0.00 1.80; Si2 -1.93 0.07 1.33; F3 -2.12 1.35 2.27; I4 -2.49 -1.91 2.80; Si(s) 0.70 -0.09 0.10; Ir(s) -1.60 -0.43 -0.85; Ir(s) -4.18 0.61 -0.50; Si(s) -1.83 -2.73 0.01"}}, "run_times": ["a search for a fragment's poses with the learned potential PET-MAD (100 atoms): 535 s on 16 vCPUs (AMD EPYC).", "a search for a step's saddles with the learned potential PET-MAD (100 atoms): 1,157 s on 16 vCPUs (AMD EPYC).", "rev-vdW-DF2 search for a saddle and its ends in our DFT code, with the learned potential PET-MAD choosing the steps, 2 runs (100 atoms): 1,395 to 1,556 s each on 16 vCPUs (Intel Xeon).", "rev-vdW-DF2 relaxation of a slab in our DFT code (96 atoms): 55 s on 16 vCPUs (AMD EPYC).", "rev-vdW-DF2 single point on a slab in our DFT code, with a search for lower electronic states, 3 runs (96 to 100 atoms): 24 to 346 s each on 16 vCPUs (AMD EPYC).", "r²SCAN+rVV10 single point on a slab in our DFT code, with a search for lower electronic states, 2 runs (96 to 100 atoms): 126 to 156 s each on 16 vCPUs (AMD EPYC).", "optB88-vdW single point on a slab in our DFT code, with a search for lower electronic states, 2 runs (96 to 100 atoms): 24 to 39 s each on 16 vCPUs (AMD EPYC).", "RPBE single point on a slab in our DFT code, with a search for lower electronic states, 2 runs (96 to 100 atoms): 22 to 25 s each on 16 vCPUs (AMD EPYC).", "searches for saddles and their ends with a learned potential, and not DFT (100 atoms): 33 s on one shared H100.", "rev-vdW-DF2 force constants of an adsorbate by finite differences in our DFT code (100 atoms): 451 s on 16 vCPUs (AMD EPYC)."]}